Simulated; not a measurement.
{"formula": "Na2PbTeSe", "space_group": "Cmcm", "property": "relaxed structure and formation energy", "method": {"name": "r²SCAN+rVV10", "program": "dft"}, "notes": ["A learned potential took the relaxation's first steps, and DFT finished it. No distortion of lower symmetry was looked for, except any that an order of spins or orbitals brings, so the crystal may be unstable against one.", "The values with spin–orbit coupling rest on a further run, with no atom moved. All the others leave it out. In our tests on four compounds of Pb, formation energies lay 0.12 eV per atom below measured enthalpies on average without the coupling, and 0.03 below with it.", "The hull is built from a list of measured and predicted phases of these elements, in the same method. Most of those were relaxed by a learned potential and then loosely by DFT, which in a few left the potential's cell as it was.", "Without spin–orbit coupling, which lowers free atoms of Tl, Pb, Bi and Po, the cohesive energy is too high.", "The formation energy is relative to bcc Na, fcc Pb, trigonal Te and trigonal Se.", "Our list of phases has no other structure of this formula, so none was compared.", "Without spin–orbit coupling, the gap in r²SCAN+rVV10 of a compound of Pb, Bi or Po can be far wider than the real one, as it is in PbTe and Bi₂Te₃.", "With spin–orbit coupling a gap in r²SCAN+rVV10 is usually too narrow, so it needn't be nearer the real one than the gap without."], "structure": {"cell": {"a": 4.58, "b": 16.683, "c": 8.4}, "sites": [["Na", "8f", 0, 0.1678, 0.0144], ["Pb", "4c", 0, 0.5174, 0.25], ["Te", "4c", 0, 0.7014, 0.25], ["Se", "4a", 0, 0, 0]], "relaxed_in": "r²SCAN+rVV10", "before_relaxation": {"source": "a calculated one from the Alexandria database", "space_group": "Cmcm", "cell": {"a": 4.621, "b": 17.052, "c": 8.489}, "sites": [["Na", "8f", 0, 0.1671, 0.0149], ["Pb", "4c", 0, 0.5209, 0.25], ["Te", "4c", 0, 0.7026, 0.25], ["Se", "4a", 0, 0, 0]]}}, "values": {"formation_energy_eV_per_atom": -0.87, "energy_above_hull_meV_per_atom": 78, "cohesive_energy_eV_per_atom": 2.98, "band_gap_eV": 0.77, "gap_is_direct": false, "least_direct_gap_eV": 1.22, "density_g_per_cm3": 4.76, "volume_Å3_per_atom": 32.09, "magnetic_order": "none", "formation_energy_with_spin_orbit_eV_per_atom": -0.831, "band_gap_with_spin_orbit_eV": 0.27, "least_direct_gap_with_spin_orbit_eV": 0.79, "dimensions_of_bonding": 3, "is_polar": false, "nearest_neighbours_Å": {"Na–Se": 2.8, "Pb–Te": 3.07}, "neighbours": {"Na": "1 Se at 2.80 Å and 3 Te (2 at 3.08 and 1 at 3.11 Å) [NaSeTe₃, with angles of 96, 102, 109 and 132°]", "Pb": "1 Te at 3.07 Å and 4 Se at 3.12 Å [PbTeSe₄ square pyramid]", "Te": "1 Pb at 3.07 Å and 6 Na (4 at 3.08 and 2 at 3.11 Å)", "Se": "2 Na at 2.80 Å (180° apart) and 4 Pb at 3.12 Å"}, "shortest_distances_of_other_pairs_Å": {"Na–Na": 3.58, "Na–Pb": 3.93}, "lowest_mixture_of_other_formulas": [{"formula": "Na2Se", "space_group": "Fm-3m", "share_of_atoms": 0.6, "formation_energy_eV_per_atom": -1.253, "structure_is_from": "the Materials Project"}, {"formula": "PbTe", "space_group": "Fm-3m", "share_of_atoms": 0.4, "formation_energy_eV_per_atom": -0.489, "structure_is_from": "the Materials Project"}], "energy_above_that_mixture_meV_per_atom": 78}, "notes_on_the_results": {"notes": ["Through its 3 Te and 1 Se, Na shares edges with 3 Na and 2 Pb, and corners with 10 Na (Na–Te/Se–Na 91 to 180°) and 3 Pb. Through its 1 Te and 4 Se, Pb shares edges with 4 Na and 4 Pb, and corners with 6 Na and 4 Pb (Pb–Se–Pb 180°).", "No moments survive from a start with parallel spins.", "The band gap is indirect, from the zone-boundary point k = (0.5, 0.5, 0) to Γ. The least direct gap lies at Γ. Here k is in the reciprocal axes of the conventional cell."], "on_the_method": {"known_error": "On compounds with a large volume per atom in our tests, it missed measured formation enthalpies by 0.06 eV per atom and volumes by 1.7% on average. Its competing phases and elements may have used any of our builds. Put on one zero, their energies agreed within 0.13 meV per atom in nine of ten, but about one magnetic run in fifty ended in another state."}}, "run_times": {"relaxation_and_ground_state": ["The learned potential PET-MAD, first guess at the structure, which DFT may not use (10 atoms): 11 s on 4 vCPUs (Intel Xeon).", "r²SCAN+rVV10 single point, 3 runs (10 atoms): from 16 s (48 k-points) to 29 s (144 k-points) on 4 vCPUs (Intel Xeon), summing to 68 s.", "r²SCAN+rVV10 relaxation (10 atoms, 45 k-points, 5 steps): 7 s on 16 vCPUs (Intel Xeon).", "r²SCAN+rVV10 single point with band energies (10 atoms, 80 k-points, bands at 96 k-points): 21 s on 16 vCPUs (Intel Xeon).", "r²SCAN+rVV10 single point with band energies (10 atoms, 80 k-points, bands at 17 k-points): 26 s on 4 vCPUs (Intel Xeon).", "r²SCAN+rVV10+SOC single point with band energies, 2 runs (10 atoms, 48 k-points): 18 s (bands at 10 k-points) and 19 s (with a search for the band edges over many further k-points) on 16 vCPUs (Intel Xeon).", "Together these used 24 vCPU-minutes."]}}